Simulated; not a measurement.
{"formula": "RuGe", "space_group": "P2_13", "property": "piezoelectric response", "method": {"name": "r²SCAN, from the Berry phases and stresses of strained cells, the Born charges and the vibrations at Γ, at 0 K", "program": "dft", "known_error": "In our tests of r²SCAN on three crystals like wurtzite, d₃₃ was 2 to 20% from the measured one, and a soft crystal's coefficients, or those whose electrons' and atoms' parts largely cancel, can be much further off."}, "notes": ["The coefficients are the independent ones of one domain, in Voigt's notation, with x along a and y in the plane of a and b. e is for a held strain, and d for a free crystal.", "The remaining notes are on the crystal's structure and ground state.", "In an intermetallic compound, boride, carbide or silicide of a transition metal, the gap in r²SCAN can be too wide as well as too narrow."], "caution": "Some of these results are doubtful; see the notes after them.", "structure": {"cell": {"a": 4.854}, "sites": [["Ru", "4a", 0.3727, 0.3727, 0.3727], ["Ge", "4a", 0.6639, 0.6639, 0.6639]], "relaxed_in": "r²SCAN", "starting_structure": "a calculated one from the Materials Project"}, "values": {"largest_longitudinal_e_C_per_m2": null, "largest_longitudinal_d_pC_per_N": null, "largest_shear_d_pC_per_N": null, "size_of_hydrostatic_d_pC_per_N": null, "largest_longitudinal_g_mV_m_per_N": null, "largest_thickness_coupling_k2_percent": null, "largest_shear_thickness_coupling_k2_percent": null, "largest_clamped_film_e31f_C_per_m2": null, "largest_harvesting_figure_GPa": null, "e_C_per_m2": null, "d_pC_per_N": null}, "ground_state": {"method": "r²SCAN", "program": "dft", "energy_above_hull_meV_per_atom": 7, "magnetic_order": "none"}, "notes_on_the_results": {"notes": ["The numbers that follow are only as calculated, and are too unsure to count as results. In r²SCAN the least direct gap is only 0.29 eV, which is too small for us to rely on the response to a field.", "Piezoelectric stress coefficient: e₁₄ = −1.26 C/m². Strain coefficient, for a free crystal, as calculated but too unsure to count: d₁₄ = −10.2 pC/N.", "Elastic constants, with the atoms free and no field: C₁₁ = 261, C₁₂ = 150 and C₄₄ = 123 GPa.", "The longitudinal e is largest in size along [111], at −1.46 C/m². Of that, −0.20 comes from the electrons with the atoms held, and −1.26 from the atoms' shifts.", "A plate's most nearly longitudinal thickness vibration has a coupling k² of up to 1.1%, with the plate's normal along [111]. Along it, the static permittivity with the cell held is 60.3, and the stiffness against stretching is 351 GPa. A shear thickness vibration's k² is up to 2.4%, with the normal along (x, y, z) = (0.71, 0.00, 0.71).", "In a film that its substrate holds in the plane, the transverse coefficient e₃₁,f, which is the charge on its faces for a stretch in the plane, is up to 1.26 C/m² in size, with the film's normal along [001]. The harvesting figure e₃₁,f²/ε is up to 3.0 GPa, with the normal along [001], where the film's relative permittivity is 60.3.", "In size, the largest longitudinal d is 5.9 pC/N, along [111]. The largest voltage coefficient g of a plate with electrodes on its faces, which is d over the free crystal's permittivity, both along its normal, is 10.8 mV m/N, along [111]. The largest shear coefficient of any cut is 10.2 pC/N in size, with the field along [001], and the shear in the plane normal to the field. The crystal isn't polar, so an equal pressure on all sides gives no polarisation.", "The remaining notes are on the crystal's structure and ground state.", "Learned potentials relaxed some other structures of this formula and put them higher, and DFT didn't calculate them, so one may still be lower."]}, "run_times": {"this_property": ["r²SCAN DFPT Γ-point phonons, permittivity and Born charges with their ground state (8 atoms, 432 k-points, 432-point k-mesh for the field's response in a reduced basis): 3.0 min on 16 vCPUs (AMD EPYC).", "r²SCAN single point with Berry-phase polarisation (8 atoms, 10×10×10 k-mesh): 48 s on 4 vCPUs (AMD EPYC).", "r²SCAN single point with Berry-phase polarisation, 2 runs (8 atoms, 10×10×10 k-mesh): 29 to 95 s each on 16 vCPUs (AMD EPYC).", "Together these used 85 vCPU-minutes."]}}